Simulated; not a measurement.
{"formula": "CaCoC", "space_group": "P-1", "property": "relaxed structure and formation energy", "method": {"name": "r²SCAN", "program": "dft", "known_error": "On magnetic metals in our tests, it missed measured formation enthalpies by 0.08 eV per atom and volumes by 2% on average. Its competing phases and elements may have used any of our builds. Put on one zero, their energies agreed within 0.13 meV per atom in nine of ten, but about one magnetic run in fifty ended in another state."}, "notes": ["DFT took every step of the relaxation. No distortion of lower symmetry was looked for, except any that an order of spins or orbitals brings, so the crystal may be unstable against one.", "The hull is built from a list of measured and predicted phases of these elements, in the same method. Most of those were relaxed by a learned potential and then loosely by DFT, which in a few left the potential's cell as it was.", "In our tests the cohesive energies of 22 transition metals missed by 0.4 eV per atom on average, and a compound carries its elements' errors in proportion.", "The states at the Fermi level are averaged over about 0.1 eV.", "r²SCAN puts the magnetic metals Cr, Fe and Co too low in energy beside many of their compounds, so one that has been made can seem unstable, most of all where that element is among its competing phases. In our tests, the formation energies of CoSb, Co₂P, Zr₂Co, HfCo₂, FeGe, FeSi and Cr₃Si lay about 0.1 to 0.2 eV per atom above measured ones, but those of Pt's alloys with Cr or Fe (CrPt₃, FePt, FePt₃ and Fe₃Pt) lay about as far below."], "caution": "Some of these results are doubtful; see the notes after them.", "values": {"formation_energy_eV_per_atom": -0.062, "energy_above_hull_meV_per_atom": 94, "cohesive_energy_eV_per_atom": 4.87, "band_gap_eV": 0.0, "states_at_fermi_level_per_eV_per_atom": 0.53, "unenhanced_sommerfeld_coefficient_mJ_per_K2_per_mol_of_atoms": 1.26, "density_g_per_cm3": 3.96, "volume_Å3_per_atom": 15.52, "magnetic_order": "ferromagnetic", "kind_of_order_is_decided_in_this_method": false, "net_moment_μB_per_formula_unit": 0.25, "dimensions_of_bonding": 3, "is_polar": false, "nearest_neighbours_Å": {"Co–C": 1.82, "Ca–C": 2.53}, "neighbours": {"Ca": "3 C (1 at 2.53, 1 at 2.60 and 1 at 2.72 Å) and 6 Co at 2.95 to 3.33 Å", "Co": "3 C (1 at 1.82, 1 at 1.83 and 1 at 1.89 Å), 2 Co at 2.36 and 2.37 Å and 6 Ca at 2.95 to 3.33 Å", "C": "3 Co (1 at 1.82, 1 at 1.83 and 1 at 1.89 Å) and 3 Ca (1 at 2.53, 1 at 2.60 and 1 at 2.72 Å)"}, "shortest_distances_of_other_pairs_Å": {"Ca–Ca": 3.37}, "lowest_mixture_of_other_formulas": [{"formula": "Ca2C3", "space_group": "C2/m", "share_of_atoms": 0.556, "formation_energy_eV_per_atom": -0.28, "structure_is_from": "our own calculations"}, {"formula": "Co", "share_of_atoms": 0.333}, {"formula": "Ca", "share_of_atoms": 0.111}], "energy_above_that_mixture_meV_per_atom": 94}, "structure": {"cell": {"a": 3.583, "b": 4.986, "c": 5.617, "alpha": 70.5, "beta": 80.37, "gamma": 89.53}, "sites": [["Ca", "2i", 0.2189, 0.3218, 0.3133], ["Co", "2i", 0.2861, 0.103, 0.8605], ["C", "2i", 0.1968, 0.8552, 0.2053]], "relaxed_in": "r²SCAN", "before_relaxation": {"source": "a calculated one from the Open Quantum Materials Database", "space_group": "P-1", "cell": {"a": 3.613, "b": 4.988, "c": 5.647, "alpha": 70.53, "beta": 79.47, "gamma": 89.89}, "sites": [["Ca", "2i", 0.2118, 0.3224, 0.3122], ["Co", "2i", 0.2908, 0.1018, 0.8592], ["C", "2i", 0.1905, 0.8549, 0.2059]]}}, "notes_on_the_results": {"notes": ["Through its 3 C, Ca shares edges with 2 Ca, and corners with 2 Ca (Ca–C–Ca 153°) and 9 Co. Through its 3 C, Co shares edges with 2 Co, and corners with 9 Ca and 2 Co (Co–C–Co 158°).", "Started from a learned potential's guess instead, DFT relaxes the crystal into another form, which isn't clearly lower.", "The formation energy is relative to fcc Ca, ferromagnetic fcc Co (lower in r²SCAN than its usual form) and graphite.", "Another structure of this formula, one from OQMD in space group P2_1/c, lies 60 meV per atom below the crystal. That structure has a formation energy of −0.121 eV per atom and 14.3 Å³ per atom, and is listed with 12 atoms in its primitive cell. On its own mesh of k-points, that structure's gap is zero in r²SCAN.", "The magnetic order is undecided, since the lowest states are too close to rank with confidence. DFT often gives a metal weak moments that the real one lacks, so this one's may not be real."]}, "run_times": {"relaxation_and_ground_state": ["The learned potential PET-OMat, first guess at the structure, which DFT may not use (6 atoms): 11 s on 4 vCPUs (AMD EPYC).", "r²SCAN single point, 4 runs (6 atoms): from 10 s (112 k-points, spin-polarised) to 14 s (360 k-points, light settings) on 4 vCPUs (Intel Xeon), summing to 49 s.", "r²SCAN single point, 46 runs (spin-polarised): from 4 s (6 atoms, 384 k-points, light settings) to 30 s (12 atoms, 504 k-points) on 16 vCPUs, summing to 8.6 min.", "r²SCAN relaxation, 3 runs (6 atoms, spin-polarised): from 6 s (160 k-points, 5 steps) to 30 s (432 k-points, 7 steps) on 16 vCPUs, summing to 60 s.", "r²SCAN single point with band energies (6 atoms, 960 k-points, bands at 1,204 k-points, spin-polarised): 40 s on 16 vCPUs (Intel Xeon).", "Together these used 2.8 vCPU-hours."]}}